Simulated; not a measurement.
{"formula": "Fe4O5", "space_group": "Cmc2_1", "property": "the elastic constants, and the bulk, shear and Young's moduli", "method": {"name": "small strains, starting from the crystal as relaxed in BLYP", "program": "our DFT code", "run_in": "BLYP", "as_run": ["Our DFT code strained the relaxed crystal, in BLYP."], "in_general": "The cell is strained slightly along each independent direction, its atoms are relaxed, and the elastic constants are read from the stresses, in the ground state's own method and magnetic order. The moduli are Hill's means for a dense polycrystal at 0 K. They say how a perfect crystal gives at first, and nothing of when it yields or breaks. Our DFT code, VASP or ABINIT gives the forces and stresses, and our own scripts fit the constants to them. Outside our DFT code they also relax the atoms, and they correct VASP's stress for its cutoff.", "caveats": ["The ground state's runs didn't search the filling of the open d or f shell, so a state of lower energy, perhaps with a gap, may have been missed."]}, "notes": ["Our DFT code strained the relaxed crystal, in BLYP."], "caution": "Some of these results are doubtful; see the notes after them.", "values": {"bulk_modulus_in_GPa": null, "shear_modulus_in_GPa": null, "Young's_modulus_in_GPa": null}, "structure": {"cell": {"a": 2.857, "b": 10.025, "c": 12.918}, "sites": [["Fe", "4a", 0, 0.0074, 0], ["Fe", "4a", 0, 0.2466, 0.3788], ["Fe", "4a", 0, 0.2595, 0.1222], ["Fe", "4a", 0, 0.4924, 0.2505], ["O", "4a", 0, 0.086, 0.6365], ["O", "4a", 0, 0.1035, 0.8506], ["O", "4a", 0, 0.1513, 0.2486], ["O", "4a", 0, 0.3483, 0.5366], ["O", "4a", 0, 0.3743, 0.9479]], "relaxed_in": "BLYP", "starting_structure": "a measured one from the Crystallography Open Database"}, "notes_on_the_results": {"notes": ["Stiffness: a strain of about 2% moves atoms by up to 0.44 Å, too far for the stresses to be taken as linear in it, so there are no reliable elastic constants. The crystal is very soft along that motion, or unstable. Atoms of the site O1 move furthest, one of them roughly along a, under the strain ε₃ = +2%, ε₆ = +3% (x along a and y in the plane of a and b).", "A linear fit to the stresses all the same gives, in GPa, C₁₁ = 280, C₁₂ = 118, C₁₃ = 83.5, C₂₂ = 286, C₂₃ = 109, C₃₃ = 177, C₄₄ = 51.7, C₅₅ = 22.6, C₆₆ = 8.8 (atoms relaxed under strains of about 2%, x along a and y in the plane of a and b). Hill's mean of those gives a bulk modulus of 146 GPa and a shear modulus of 34.8 GPa. These numbers may be far off, and don't count as results."]}, "run_times": {"this_calculation": ["Our DFT code, BLYP relaxation in a fixed cell for the elastic constants, 4 runs (18 atoms, 2,000 k-points, spin-polarised): from 22 min (8 steps) to 50 min (15 steps) on 32 vCPUs (AMD EPYC), summing to 2.3 h.", "Our DFT code, BLYP relaxation in a fixed cell for the elastic constants, 3 runs (18 atoms, 2,000 k-points, spin-polarised): from 7.8 min (3 steps) to 39 min (11 steps) on 16 vCPUs (AMD EPYC), summing to 80 min.", "Together these used 95 vCPU-hours."]}}